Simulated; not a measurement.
{"formula": "Sc4Mg3", "space_group": "I4/mmm", "property": "Bader charges", "method": {"name": "r²SCAN, with Bader's analysis of the density", "program": "our DFT code", "known_error": "In our tests on over 100 crystals, our DFT code's and VASP's mean charges of an element differed by 0.01 e in the median, and by about 0.3 e at most, in perchlorates, where our DFT code's match a calculation with all the electrons."}, "notes": ["Sites are numbered by element in the order of the structure's list, and are given only where an element's atoms differ by 0.05 e or more.", "A Bader charge is not an oxidation state: in a salt it's usually smaller, and in an alloy it also counts how the atoms share the space.", "Our own script averages the atoms' charges, and gives any maximum of the density on a bond between two like atoms of a non-metal or metalloid to those atoms.", "Electrons between the atoms, as in an electride, count as an atom's unless the density has a maximum there.", "The remaining notes are on the crystal's structure and ground state.", "r²SCAN can give a metal moments that are too large, or that the real one lacks, and can choose the wrong order."], "caution": "Some of these results are doubtful; see the notes after them.", "structure": {"cell": {"a": 3.275, "c": 31.203}, "sites": [["Sc", "4e", 0, 0, 0.1435], ["Sc", "4e", 0, 0, 0.4281], ["Mg", "2a", 0, 0, 0], ["Mg", "4e", 0, 0, 0.2837]], "relaxed_in": "r²SCAN", "starting_structure": "a calculated one from the Alexandria database"}, "values": {"mean_charges_e": {"Sc": null, "Mg": -0.47}, "charges_of_unlike_sites_e": {"Mg1": -0.68, "Mg2": -0.37}, "mean_basin_volumes_Å3": {"Sc": 20.0, "Mg": 26.4}, "electrons_outside_the_atoms_per_formula_unit": null}, "ground_state": {"method": "r²SCAN", "program": "our DFT code", "energy_above_hull_meV_per_atom": 0, "magnetic_order": "antiferromagnetic", "kind_of_order_is_decided_in_this_method": false}, "notes_on_the_results": {"notes": ["The density has maxima away from the nuclei, whose 1.02 electrons per formula unit belong to no atom.", "Some are so faint that a small change of the density could remove them. Sc has +0.61 e with them and about +0.35 without, so its charge is not settled.", "The basins leave out 5% of the cell, where the density is under 0.001 electrons per bohr³ or belongs to no atom.", "The remaining notes are on the crystal's structure and ground state.", "The magnetic order is undecided, since the lowest states are too close to rank with confidence."]}, "run_times": {"this_property": ["Our DFT code, r²SCAN single point with Bader charges (14 atoms, 256 k-points, spin-polarised): 29 s on 16 vCPUs (AMD EPYC)."]}}